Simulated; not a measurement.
{"formula": "ZrTi2Ni3PdAs4", "space_group": "Pm", "property": "electric field gradients and quadrupole couplings", "method": {"name": "r²SCAN", "program": "our DFT code", "known_error": "In our tests on 74 crystals, 83 quadrupole couplings of various elements lay typically 10% from the measured ones, and within 25% four times in five, though small ones can be far off."}, "notes": ["The gradients are for atoms at rest. Vzz is the tensor's principal value of largest size. A coupling is the size of eQVzz/h, for the isotope's tabulated quadrupole moment Q (Stone, IAEA, INDC(NDS)-0833, 2021). A site's number counts its element's sites in the structure's order."], "caution": "Some of these results are doubtful; see the notes after them.", "structure": {"cell": {"a": 6.327, "b": 3.746, "c": 7.279, "beta": 90.7}, "sites": [["Zr", "1a", 0, 0, 0], ["Ti", "1a", 0.4994, 0, 0.1425], ["Ti", "1b", 0.5583, 0.5, 0.5029], ["Ni", "1a", 0.8852, 0, 0.3757], ["Ni", "1b", 0.1699, 0.5, 0.2682], ["Ni", "1b", 0.6772, 0.5, 0.88], ["Pd", "1a", 0.4058, 0, 0.755], ["As", "1a", 0.2657, 0, 0.437], ["As", "1a", 0.7992, 0, 0.6838], ["As", "1b", 0.2964, 0.5, 0.9594], ["As", "1b", 0.7829, 0.5, 0.2023]], "relaxed_in": "r²SCAN", "starting_structure": "a calculated one from the Open Quantum Materials Database"}, "values": {"sites": {"Zr": {"Vzz_1e21_V_per_m2": -2.48, "asymmetry": 0.07, "isotope": "91Zr", "quadrupole_coupling_size_MHz": 10.6, "highest_NQR_line_MHz": 3.17}, "Ti1": {"Vzz_1e21_V_per_m2": -1.39, "asymmetry": 0.72, "isotope": "49Ti", "quadrupole_coupling_size_MHz": 8.32, "highest_NQR_line_MHz": 1.68}, "Ti2": {"Vzz_1e21_V_per_m2": -2.66, "asymmetry": 0.91, "isotope": "49Ti", "quadrupole_coupling_size_MHz": 15.9, "highest_NQR_line_MHz": 3.1}, "Ni1": {"Vzz_1e21_V_per_m2": -1.65, "asymmetry": 0.28, "isotope": "61Ni", "quadrupole_coupling_size_MHz": 6.45, "highest_NQR_line_MHz": 3.27}, "Ni2": {"Vzz_1e21_V_per_m2": 1.06, "asymmetry": 0.6, "isotope": "61Ni", "quadrupole_coupling_size_MHz": 4.15, "highest_NQR_line_MHz": 2.2}, "Ni3": {"Vzz_1e21_V_per_m2": 3.99, "asymmetry": 0.38, "isotope": "61Ni", "quadrupole_coupling_size_MHz": 15.6, "highest_NQR_line_MHz": 7.99}, "Pd": {"Vzz_1e21_V_per_m2": null}, "As1": {"Vzz_1e21_V_per_m2": -2.77, "asymmetry": 0.64, "Vzz_axis": "along b", "isotope": "75As", "quadrupole_coupling_size_MHz": 20.9, "highest_NQR_line_MHz": 11.1}, "As2": {"Vzz_1e21_V_per_m2": -15.1, "asymmetry": 0.46, "Vzz_axis": "at 45° to its shortest bond (to Ni)", "isotope": "75As", "quadrupole_coupling_size_MHz": 113, "highest_NQR_line_MHz": 58.5}, "As3": {"Vzz_1e21_V_per_m2": 10.7, "asymmetry": 0.29, "Vzz_axis": "towards a neighbouring Ni", "isotope": "75As", "quadrupole_coupling_size_MHz": 80.4, "highest_NQR_line_MHz": 40.8}, "As4": {"Vzz_1e21_V_per_m2": 5.07, "asymmetry": 0.19, "Vzz_axis": "at 54° to its shortest bond (to Ni)", "isotope": "75As", "quadrupole_coupling_size_MHz": 38.1, "highest_NQR_line_MHz": 19.2}}}, "ground_state": {"method": "r²SCAN", "program": "our DFT code", "energy_above_hull_meV_per_atom": 49, "magnetic_order": "none"}, "notes_on_the_results": {"notes": ["In 10²¹ V/m², Vzz comes out as −3.53 (asymmetry 0.16) at Pd. That isn't given as a value, since it's what is left of large parts that cancel, on which our codes have disagreed.", "By Löwdin's projections, As2's p orbital along the axis of Vzz holds 1.38 electrons, and the two across it 1.24 each on average; As3's p orbital along the axis of Vzz holds 1.25 electrons, and the two across it 1.33 each on average; As4's p orbital along the axis of Vzz holds 1.32 electrons, and the two across it 1.34 each on average. These counts move charge from anions to cations, so they compare only between sites with like neighbours, and to about 0.03 electron. In our tests an imbalance of under 0.2 electron followed the gradient poorly.", "The gradient at Ni1, Ni2 and Ni3 is less sure than the known error says. In our repeats of gradients over 0.3 × 10²¹ V/m² that passed our other checks, our DFT code's and VASP's sizes differed by over a quarter at 17 of 48 sites of Ni and 12 of 44 of Ir, against 4% of all others.", "At Zr, Ti1, Ti2, Ni1, Ni2 and Ni3, a coarser mesh of k-points may change the gradient by up to a quarter, or by 0.04 × 10²¹ V/m² where it is small.", "Where the asymmetry is near 1, Vzz's sign and axis say little."]}, "run_times": {"this_property": ["Our DFT code, r²SCAN single point with electric field gradients, 2 runs (11 atoms): 26 s (512 k-points) and 95 s (1,080 k-points) on 16 vCPUs (Intel Xeon).", "Our DFT code, r²SCAN single point (11 atoms, 512 k-points): 58 s on 16 vCPUs (Intel Xeon).", "Together these used 48 vCPU-minutes."]}}